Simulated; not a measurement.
{"material": "amorphous Al₄₉Ta₃₀Hf₂₁ oxide", "family": "amorphous high-κ oxides", "design": {"base": "Al", "second": "Hf", "second_percent": 21, "third": "Ta", "third_percent": 30, "fourth": null, "fourth_percent": 0, "nitrogen": 0}, "nominal_atomic_percent": {"Al": 16.87, "Hf": 7.23, "O": 65.58, "Ta": 10.33}, "method": "One cell of this glass, which learned potentials quenched from the melt and DFT then relaxed. One cell's values scatter about the glass's. Springs kept the hot anions from pairing. So fast a quench leaves more disorder than a real glass has, and the composition may really crystallise or unmix. VASP then calculated the cells in r²SCAN+rVV10 at one k-point, without spin. A cell counts as relaxed if no force is over 0.15 eV/Å. A learned potential proposes how the ions follow a strain or a field, and directions in which it slides are pinned. That can leave one cell's modulus a fifth too high. The moduli are Voigt's averages, an upper bound. Neighbours are counted within 1.32 times the cation's usual distance to its three nearest anions, and their means are over the cations. The mean bond length averages each kind of bond's median. The formation energy is from the elements' crystals and molecules, whose runs had their own cutoff and k-meshes, with no correction. The electrons' responses are plain r²SCAN's. The spectrum is of independent electrons on a finer mesh, with the empty bands raised by HSE06's shift. Tauc's line is fitted where α is 30,000 to 200,000 per cm, and no gap is given where it ends well below the cells' lowest transitions. The index is at 633 nm, from ε∞ in a finite field, with that spectrum's dispersion.", "check_against_measurements": {"summary": "Against measurements on dense films and bulk glasses of oxides and oxynitrides, this method's mean error, and its root-mean-square error in a change, were: density 1% low and 5% (45 cases); Young's modulus 18% low and 21% (29 cases); index 1% high and 3% (34 cases); dielectric constant κ 3% low and 37% (76 cases); Tauc gap 13% low and 23% (31 cases, and 1 with no value). Over amorphous materials of all sorts, they were 1% high and 2% for 50 bond lengths, and 1% high and 13% for 53 coordination numbers. No formation energy or thermal conductivity was compared.", "properties": {"density": {"bar": "met", "least_change_taken_as_resolved": "12%"}, "Young's modulus": {"bar": "missed, with an error in a change of 21% (23% among films), against a bar of 11% and 64% for predicting no change", "least_change_taken_as_resolved": "26%"}, "refractive index": {"bar": "missed, with an error in a change of 4.1% among films, against a bar of 3.5% and 19% for predicting no change", "least_change_taken_as_resolved": "7%"}, "dielectric constant κ": {"bar": "missed, with an error in a change of 37% (45% among films), against a bar of 15% and 90% for predicting no change", "least_change_taken_as_resolved": "57%"}, "Tauc gap": {"bar": "missed, with an error in a change of 23%, against a bar of 9% and 39% for predicting no change", "least_change_taken_as_resolved": "26%"}, "mean bond length": {"bar": "missed, with an error in a change of 2.7% among films, against a bar of 2% and 22% for predicting no change", "least_change_taken_as_resolved": "4%"}, "mean coordination number": {"bar": "missed, with an error in a change of 13% (15% among films), against a bar of 10% and 69% for predicting no change", "least_change_taken_as_resolved": "17%"}}}, "atoms_in_the_cell": {"Al": 17, "Hf": 7, "O": 67, "Ta": 11}, "density_g_per_cm3": 6.175, "youngs_modulus_gpa": 115.182, "mean_coordination": 5.057, "mean_bond_length_angstrom": 1.922, "formation_energy_ev_per_atom": -3.242, "static_dielectric_constant": 11.815, "refractive_index": 1.895, "tauc_gap_ev": 4.965, "bulk_modulus_gpa": 101.785, "shear_modulus_gpa": 43.916, "electronic_dielectric_constant": 3.489, "hse06_gap_between_levels_at_gamma_ev": 4.649, "failures": [], "structure_from_the_learned_potential": {"cubic_cell_side_angstrom": 10.884, "positions_angstrom": {"Al": [[10.192, 7.134, 8.942], [8.766, 0.842, 5.399], [3.602, 10.204, 0.541], [8.602, 9.722, 0.799], [5.562, 6.056, 7.88], [4.64, 8.767, 8.643], [7.082, 0.196, 7.911], [4.07, 0.893, 8.763], [0.205, 10.475, 5.209], [5.9, 0.055, 5.053], [4.974, 7.675, 4.682], [0.727, 9.318, 1.864], [8.614, 3.862, 0.399], [5.686, 8.86, 0.793], [7.311, 8.506, 9.086], [0.559, 0.176, 10.74], [10.124, 0.607, 8.328]], "Hf": [[9.016, 4.043, 3.741], [1.158, 4.363, 5.225], [3.255, 4.935, 2.746], [1.733, 9.271, 7.679], [5.85, 4.853, 5.025], [3.996, 2.755, 0.488], [1.027, 7.57, 4.516]], "O": [[8.924, 8.242, 8.704], [7.517, 5.238, 0.484], [9.594, 5.48, 2.406], [2.081, 10.65, 5.852], [6.213, 9.6, 8.167], [1.754, 5.697, 3.845], [2.635, 4.342, 6.63], [2.067, 2.571, 4.904], [6.081, 7.394, 1.58], [3.316, 7.856, 7.693], [0.715, 1.296, 1.31], [4.426, 8.958, 10.414], [1.885, 9.949, 0.652], [6.984, 4.713, 3.24], [5.289, 6.467, 6.116], [4.831, 6.195, 3.55], [4.684, 9.843, 1.859], [4.407, 0.997, 5.177], [8.026, 0.442, 1.156], [4.935, 9.476, 5.057], [3.226, 1.931, 7.655], [0.22, 3.548, 3.349], [10.117, 4.147, 5.561], [1.066, 9.559, 3.655], [3.534, 10.194, 8.29], [1.306, 5.095, 9.028], [3.083, 8.171, 4.418], [10.347, 4.179, 0.105], [5.38, 3.473, 6.537], [3.895, 0.856, 10.557], [4.222, 3.861, 4.319], [7.219, 9.109, 10.778], [6.823, 7.845, 4.454], [9.217, 10.073, 4.719], [1.232, 6.291, 6.165], [8.321, 2.104, 4.207], [4.635, 4.767, 1.196], [2.235, 2.912, 10.283], [0.506, 8.88, 6.074], [5.92, 7.384, 8.9], [7.863, 4.73, 5.501], [9.845, 7.259, 4.483], [0.625, 7.602, 2.265], [7.22, 0.332, 6.156], [10.338, 9.884, 0.699], [7.832, 2.998, 9.991], [2.82, 3.052, 2.167], [0.623, 10.385, 8.921], [10.542, 3.277, 7.932], [0.988, 7.558, 8.474], [7.984, 2.63, 7.369], [1.898, 5.41, 1.228], [10.173, 0.632, 6.532], [2.731, 0.553, 3.087], [4.014, 5.515, 8.448], [9.537, 5.711, 8.11], [5.047, 3.375, 9.796], [6.939, 4.925, 8.042], [8.525, 3.019, 1.927], [8.586, 8.678, 2.225], [10.406, 6.862, 10.685], [10.726, 1.562, 9.775], [6.717, 0.165, 3.547], [0.068, 0.961, 4.069], [5.7, 2.19, 1.639], [5.79, 1.298, 8.409], [8.537, 0.149, 8.778]], "Ta": [[3.148, 10.211, 4.41], [1.219, 1.915, 2.963], [6.536, 3.137, 8.692], [2.352, 6.041, 7.811], [0.136, 6.007, 1.282], [3.687, 2.668, 6.018], [8.961, 4.271, 7.134], [7.263, 1.531, 2.38], [8.515, 8.445, 4.029], [0.575, 3.409, 9.633], [6.234, 5.61, 1.73]]}}, "structure_relaxed_by_dft": {"cubic_cell_side_angstrom": 10.866, "positions_angstrom": {"Al": [[10.184, 7.131, 8.922], [8.766, 0.846, 5.381], [3.599, 10.18, 0.54], [8.59, 9.699, 0.795], [5.554, 6.048, 7.872], [4.637, 8.755, 8.62], [7.073, 0.204, 7.888], [4.065, 0.904, 8.755], [0.209, 10.453, 5.203], [5.897, 0.059, 5.042], [4.952, 7.663, 4.695], [0.73, 9.291, 1.862], [8.602, 3.843, 0.39], [5.686, 8.847, 0.794], [7.308, 8.506, 9.053], [0.555, 0.181, 10.729], [10.097, 0.577, 8.323]], "Hf": [[8.991, 4.044, 3.733], [1.141, 4.356, 5.232], [3.244, 4.939, 2.74], [1.741, 9.265, 7.662], [5.843, 4.856, 5.004], [3.986, 2.752, 0.496], [1.018, 7.551, 4.509]], "O": [[8.916, 8.23, 8.641], [7.491, 5.205, 0.461], [9.549, 5.483, 2.393], [2.076, 10.633, 5.853], [6.202, 9.589, 8.129], [1.745, 5.684, 3.844], [2.646, 4.343, 6.625], [2.064, 2.574, 4.892], [6.084, 7.387, 1.582], [3.318, 7.849, 7.665], [0.711, 1.309, 1.302], [4.427, 8.939, 10.394], [1.883, 9.935, 0.656], [6.953, 4.671, 3.223], [5.262, 6.452, 6.116], [4.82, 6.188, 3.541], [4.673, 9.814, 1.866], [4.4, 0.996, 5.173], [8.012, 0.438, 1.14], [4.929, 9.462, 5.051], [3.215, 1.933, 7.648], [0.211, 3.56, 3.342], [10.084, 4.129, 5.543], [1.064, 9.542, 3.655], [3.53, 10.185, 8.28], [1.305, 5.088, 9.041], [3.081, 8.155, 4.421], [10.329, 4.185, 0.106], [5.389, 3.47, 6.527], [3.906, 0.851, 10.547], [4.219, 3.854, 4.311], [7.213, 9.085, 10.749], [6.802, 7.802, 4.462], [9.202, 10.051, 4.717], [1.222, 6.27, 6.164], [8.295, 2.108, 4.201], [4.614, 4.758, 1.18], [2.236, 2.884, 10.259], [0.504, 8.859, 6.07], [5.923, 7.379, 8.882], [7.847, 4.748, 5.49], [9.824, 7.233, 4.475], [0.629, 7.582, 2.273], [7.216, 0.348, 6.139], [10.324, 9.869, 0.709], [7.835, 2.97, 9.966], [2.803, 3.055, 2.172], [0.623, 10.358, 8.92], [10.553, 3.284, 7.895], [1.005, 7.545, 8.471], [7.986, 2.619, 7.357], [1.89, 5.402, 1.221], [10.159, 0.622, 6.533], [2.722, 0.559, 3.076], [4.015, 5.506, 8.462], [9.549, 5.705, 8.096], [5.041, 3.363, 9.781], [6.937, 4.925, 8.035], [8.527, 3.009, 1.921], [8.56, 8.668, 2.229], [10.374, 6.883, 10.668], [10.685, 1.556, 9.754], [6.715, 0.148, 3.536], [0.056, 0.968, 4.074], [5.684, 2.19, 1.637], [5.778, 1.297, 8.383], [8.51, 0.124, 8.782]], "Ta": [[3.147, 10.199, 4.403], [1.217, 1.927, 2.961], [6.525, 3.133, 8.672], [2.349, 6.033, 7.813], [0.12, 5.989, 1.271], [3.683, 2.681, 6.013], [8.944, 4.274, 7.118], [7.259, 1.529, 2.373], [8.488, 8.425, 4.035], [0.573, 3.393, 9.612], [6.219, 5.596, 1.716]]}}, "run_times": ["melt and quench on the learned potential PET-MAD-S 1.6 (with VASP's single points, to correct its pressure), 6 runs (96 to 102 atoms): 5,918 to 6,504 s each on 4 vCPUs (AMD EPYC).", "r²SCAN+rVV10 relaxation in VASP, 6 runs (96 to 102 atoms): 287 to 862 s each on 16 vCPUs (AMD EPYC).", "r²SCAN response to a field in VASP, 4 runs (96 to 102 atoms): 714 to 1,773 s each on 16 vCPUs (AMD EPYC, Intel Xeon).", "r²SCAN+rVV10 force constants in VASP, 4 runs (96 to 102 atoms): 488 to 749 s each on 16 vCPUs (AMD EPYC).", "r²SCAN+rVV10 elastic constants in VASP, 6 runs (96 to 102 atoms): 841 to 1,891 s each on 16 vCPUs (AMD EPYC).", "HSE06 levels in VASP, 4 runs (96 to 102 atoms): 171 to 301 s each on 16 vCPUs (AMD EPYC).", "r²SCAN optical spectrum in VASP, 4 runs (96 to 102 atoms): 482 to 840 s each on 16 vCPUs (AMD EPYC)."]}